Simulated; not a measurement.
{"formula": "In2GaF8", "space_group": "C2/m", "property": "lattice thermal conductivity", "of": {"temperature_K": 300}, "method": {"name": "harmonic phonons by finite displacements in r²SCAN", "program": "Our DFT code for the forces and phonopy 4.13 for the interpolation, with our own scripts for the force constants and sums", "known_error": "In our tests of r²SCAN, 11 of 136 crystals with a measured structure had an imaginary mode, and in 7 crystals whose lowest mode was at 20i to 73i cm⁻¹, VASP's lay within 9 cm⁻¹ of it."}, "notes": ["The electrons are smeared by 0.15 eV, which weakens any anomaly that comes from the Fermi surface.", "In a metal an imaginary mode can depend on the functional: in our test on a compound without moments, one of about 70i cm⁻¹ in r²SCAN was a real 75 in PBEsol.", "The k-points can move a metal's low modes far: in our tests a denser mesh raised one by half in one metal, and made a large imaginary one real in another.", "Wavevectors q are in the reciprocal axes of the conventional cell."], "caution": "Some of these results are doubtful; see the notes after them.", "values": {"conductivity_W_per_m_K": null}, "structure": {"cell": {"a": 9.177, "b": 6.98, "c": 4.508, "beta": 108.31}, "sites": [["In", "4i", 0.3348, 0, 0.6362], ["Ga", "2a", 0, 0, 0], ["F", "4i", 0.1273, 0, 0.7552], ["F", "4i", 0.4124, 0, 0.2021], ["F", "8j", 0.1371, 0.1885, 0.2594]], "relaxed_in": "r²SCAN", "starting_structure": "a calculated one from the Alexandria database"}, "ground_state": {"method": "r²SCAN", "program": "our DFT code", "energy_above_hull_meV_per_atom": 96, "magnetic_order": "none"}, "notes_on_the_results": {"notes": ["No conductivity was calculated, since the Boltzmann equation needs every phonon to be real.", "The imaginary modes weren't calculated again with more k-points, although too few can make one where the bands are steep.", "There are imaginary modes at 5 of the 6 wavevectors that were calculated. The lowest calculated mode is 162i cm⁻¹ at q = (1, 0, 1/2). It has 95% of its kinetic energy on F. F moves furthest. So the crystal, as calculated, would distort at 0 K, unless zero-point motion prevents it. Heat can make such a structure stable, which harmonic phonons can't show.", "The remaining notes are on the crystal's structure and ground state.", "The ground state's Fermi level lies about 2.1 eV above a gap of about 3.5 eV, with 1 electron between them for every 11 atoms.", "In our runs, under 1% of the halogen-rich crystals that began from a measured structure were metals without moments. So the real crystal may distort, split its valences or take moments, and have a gap, though HSE06 seldom opened one in such a metal's own structure."]}, "run_times": {"this_property": ["Our DFT code, r²SCAN single point, 92 runs: from 8 s (11 atoms, 480 k-points) to 84 s (22 atoms, 240 k-points) on 16 vCPUs, summing to 42 min.", "phonopy, phonon spectrum and thermal properties from given force constants (11 atoms): 2 s on 4 vCPUs (AMD EPYC).", "phonopy, phonon density of states from given force constants (11 atoms): 1 s on 4 vCPUs (AMD EPYC).", "Together these used 11 vCPU-hours."]}}